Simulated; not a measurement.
{"formula": "AgInS2", "space_group": "I-42d", "property": "the band gap in LAK, TASK, mTASK or HLE17, semilocal stand-ins for a hybrid", "method": {"name": "a meta-GGA made for gaps, starting from the crystal as relaxed in r²SCAN", "program": "VASP 6.6.1", "settings": {"functional": "mTASK"}, "run_in": "mTASK", "in_general": "Each meta-GGA is self-consistent on the ground state's structure and magnetic order, without spin–orbit coupling. In our tests against measured gaps, mean errors for s–p semiconductors and wide-gap insulators were: TASK +0.1 and −0.5 eV, mTASK +0.4 and +0.5, LAK −0.2 and −2.4, HLE17 −0.3 and −1.7, and r²SCAN −0.6 and −2.5. All were low for oxides with empty d shells, and TASK averaged −0.7 in oxides and fluorides. VASP gives the levels, and our own scripts find the band edges. Any check in GPAW calls Libxc through a wrapper of our own for LAK and HLE17, and makes some of its PAW files afresh."}, "structure": {"cell": {"a": 5.897, "c": 11.328}, "sites": [["Ag", "4a", 0, 0, 0], ["In", "4b", 0, 0, 0.5], ["S", "8d", 0.2618, 0.25, 0.125]], "relaxed_in": "r²SCAN", "starting_structure": "a measured one from the Crystallography Open Database"}, "values": {"band_gap_in_mTASK_in_eV": 1.89, "excess_of_the_least_direct_gap_over_the_band_gap_in_mTASK_in_eV": 0}, "notes_on_the_results": {"notes": ["Band gap in mTASK, by VASP, on the structure that r²SCAN gave: 1.89 eV, direct, at Γ.", "Band gap in r²SCAN itself, by our DFT code in the ground state: 0.82 eV, direct, at Γ."]}, "run_times": {"this_calculation": ["VASP, mTASK ground state and band-edge search (8 atoms, 5×5×5 k-mesh): 6.7 min on 16 vCPUs (AMD EPYC)."]}}